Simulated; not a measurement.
{"formula": "Mn2Ti3Sn(PO4)6", "space_group": "R3", "property": "Mössbauer parameters", "of": {"nucleus": "119Sn"}, "method": {"name": "r²SCAN", "program": "dft", "known_error": "In our tests its isomer shifts missed 27 measured ones by 0.12 mm/s on average, and its splittings were typically a quarter off, and too large for tin(II)."}, "notes": ["The parameters are for atoms at rest. Velocities are for the γ ray of 23.87 keV. They are calculated without the U, on the structure and in the magnetic order that r²SCAN+U gave. The splitting has the sign of eQVzz, for the excited level's tabulated quadrupole moment Q of −132 mb (Stone, IAEA, INDC(NDS)-0833, 2021).", "The hyperfine field rests on the calculated magnetic order, leaves out its orbital and dipolar parts, and isn't given as a value. At Sb in Pd₂MnSb it was 15% too large (Phys. Rev. C 13, OSTI 7362589).", "The isomer shift is against CaSnO₃ or SnO₂, from the density at the nucleus by a straight line that is fitted to the measured shifts of 27 sites. How well it ranks similar crystals hasn't been tested.", "Spin–orbit coupling is left out, which can move the gradients at and beside Sn. In our tests it moved some heavy elements' by next to nothing, and Bi's in Bi₂Se₃ by over half.", "The gradients are those of the magnetic state, whose order, uneven filling of the orbitals or slight distortion can give a site a gradient or an asymmetry that the structure's symmetry forbids.", "The remaining notes are on the crystal's structure and ground state.", "In our tests on oxides, the gap in r²SCAN with a U missed measured ones by 0.5 eV on average, and was about as often too wide as too narrow.", "r²SCAN+U can choose the wrong magnetic order, or give one to a crystal that really has none."], "caution": "The crystal's structure or ground state is in some doubt; see the notes after the results.", "structure": {"cell": {"a": 8.671, "c": 21}, "sites": [["Mn", "3a", 0, 0, 0.0014], ["Mn", "3a", 0, 0, 0.4975], ["Ti", "3a", 0, 0, 0.139], ["Ti", "3a", 0, 0, 0.3495], ["Ti", "3a", 0, 0, 0.6389], ["Sn", "3a", 0, 0, 0.8517], ["P", "9b", -0.0023, 0.7064, 0.2446], ["P", "9b", 0.0403, 0.3675, 0.4111], ["O", "9b", 0.0009, 0.8123, 0.3039], ["O", "9b", 0.0149, 0.1776, 0.4154], ["O", "9b", 0.0238, 0.8381, 0.9199], ["O", "9b", 0.1381, 0.4578, 0.4731], ["O", "9b", 0.1414, 0.4651, 0.3523], ["O", "9b", 0.1411, 0.6789, 0.8511], ["O", "9b", 0.1615, 0.4787, 0.7408], ["O", "9b", 0.1618, 0.6837, 0.2401]], "relaxed_in": "r²SCAN+U (U = 1.7 eV on Mn and 1.4 eV on Ti)", "starting_structure": "a calculated one from the Materials Project"}, "values": {"sites": {"Sn": {"isomer_shift_mm_per_s": -0.23, "quadrupole_splitting_mm_per_s": -0.06, "Vzz_1e21_V_per_m2": 0.72, "asymmetry": 0, "Vzz_axis": "along c", "contact_hyperfine_field_T": null}}}, "ground_state": {"method": "r²SCAN+U", "program": "dft", "energy_above_hull_meV_per_atom": 18, "magnetic_order": "ferrimagnetic", "kind_of_order_is_decided_in_this_method": false}, "notes_on_the_results": {"notes": ["At Sn the calculation gives a contact hyperfine field of size 1.8 T.", "By Löwdin's projections, Sn's valence shell holds 0.76 s and 1.39 p electrons, of which the p orbital along the axis of Vzz holds 0.47 electrons, and the two across it 0.46 each on average. These counts move charge from anions to cations, so they compare only between sites with like neighbours, and to about 0.03 electron. In our tests an imbalance of under 0.2 electron followed the gradient poorly. In a few test crystals an s electron was worth about +3.6 mm/s of shift, and a p electron −0.4.", "The remaining notes are on the crystal's structure and ground state.", "The magnetic order is undecided, since the lowest states are too close to rank with confidence.", "The electrons with a U may settle in several states, and this is the lowest that a search found in this cell."]}, "run_times": {"this_property": ["r²SCAN single point, 3 runs (36 atoms, spin-polarised): from 38 s (3×3×3 k-mesh) to 90 s (98 k-points) on 16 vCPUs (AMD EPYC), summing to 3.6 min.", "r²SCAN single point with electric field gradients (36 atoms, 98 k-points, spin-polarised): 77 s on 16 vCPUs (AMD EPYC).", "Together these used 78 vCPU-minutes."]}}